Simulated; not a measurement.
{"series": "Si on Ga in GaN", "what_changes": "the dopant's concentration, and with it the shape of its ordered array", "about": "These values are gathered from the members' own records, and the series may have further members that aren't given here. A pair of members is compared in the methods that have both. The methods disagree on it if two put it in opposite orders, each by more than any stated margin, and it's otherwise too close to tell if one is within that margin. Signs are counted likewise. A percentage is null where the mean size is within the margin. Agreement between methods doesn't show that they're right.", "quantities": [{"quantity": "free electrons for each dopant, with holes negative", "methods_and_checks": ["Plane-wave PAW calculations in VASP 6.6.1 (our patched build) of ordered supercells with the undoped lattice, on r²SCAN's structures (with rVV10 in a layered host), with no spin–orbit coupling. Our own script unfolds their bands onto the host's."], "members": [{"member": "1.39% of the Ga sites (6.1×10²⁰ cm⁻³)", "r²SCAN": 1.0, "TASK": 1.0, "LAK": 1.0}, {"member": "2.08% of the Ga sites (9.2×10²⁰ cm⁻³)", "HSE06": 1.0, "r²SCAN": 1.0, "TASK": 1.0, "LAK": 1.0}, {"member": "2.78% of the Ga sites (1.2×10²¹ cm⁻³)", "HSE06": 1.0, "r²SCAN": 1.0, "TASK": 1.0, "LAK": 1.0}, {"member": "6.25% of the Ga sites (2.7×10²¹ cm⁻³)", "note": "In HSE06, r²SCAN, TASK and LAK its effect on the Fermi level is uncertain.", "HSE06": 1.0, "r²SCAN": 1.0, "TASK": 1.0, "LAK": 1.0}], "agreement": {"margin": 0.15, "all methods": {"on_each_member's_sign": {"agree": 4, "disagree": 0}, "on_each_pair's_order": {"agree": 0, "disagree": 0, "too_close_to_tell": 6}}, "TASK against r²SCAN": {"on_each_member's_sign": {"agree": 4, "disagree": 0}, "on_each_pair's_order": {"agree": 0, "disagree": 0, "too_close_to_tell": 6}, "mean_difference": 0.0, "mean_absolute_difference_as_percent_of_the_mean_size": 0.0, "mean_absolute_difference_in_changes_between_members_as_percent_of_their_mean_size": null}, "LAK against r²SCAN": {"on_each_member's_sign": {"agree": 4, "disagree": 0}, "on_each_pair's_order": {"agree": 0, "disagree": 0, "too_close_to_tell": 6}, "mean_difference": 0.0, "mean_absolute_difference_as_percent_of_the_mean_size": 0.0, "mean_absolute_difference_in_changes_between_members_as_percent_of_their_mean_size": null}, "HSE06 against r²SCAN": {"on_each_member's_sign": {"agree": 3, "disagree": 0}, "on_each_pair's_order": {"agree": 0, "disagree": 0, "too_close_to_tell": 3}, "mean_difference": 0.0, "mean_absolute_difference_as_percent_of_the_mean_size": 0.0, "mean_absolute_difference_in_changes_between_members_as_percent_of_their_mean_size": null}}}, {"quantity": "the change in the gap between the host's band edges, at the undoped lattice, in eV", "methods_and_checks": ["Plane-wave PAW calculations in VASP 6.6.1 (our patched build) of ordered supercells with the undoped lattice, on r²SCAN's structures (with rVV10 in a layered host), with no spin–orbit coupling. Our own script unfolds their bands onto the host's. None of these functionals has the carriers' dynamical screening, which narrows a real doped crystal's gap, and only the hybrid has part of their exchange. The gap's narrowing by carriers missed our check: for Si in β-Ga₂O₃ and Zn in GaAs, HSE06 gave only about 12% of that inferred from measurements, and the meta-GGAs about 5%. For 11 isovalent dopants in tetrahedral hosts and In₂O₃, HSE06's change of gap, with the lattice free, always had the measured sign, and a median error of 0.02 eV, or 18% (15 to 34% in the meta-GGAs). It missed our check on the differences between one host's dopants. The array's shape matters. For 147 dopants in two shapes of cell, scaled to one concentration, r²SCAN's change of gap differed by a median of 0.012 eV (28% of it), and for one in ten by over 0.04 eV, or more than its own size. The edges are the host's own, at Γ and at Γ, and each is the mean of any states that the dopant splits, at one k-point of the cell. Its own states, a split-off one or another valley may lie further into the gap."], "members": [{"member": "1.39% of the Ga sites (6.1×10²⁰ cm⁻³)", "r²SCAN": -0.001, "TASK": -0.011, "LAK": -0.004}, {"member": "2.08% of the Ga sites (9.2×10²⁰ cm⁻³)", "HSE06": -0.09, "r²SCAN": -0.004, "TASK": -0.014, "LAK": -0.008}, {"member": "2.78% of the Ga sites (1.2×10²¹ cm⁻³)", "HSE06": -0.127, "r²SCAN": -0.018, "TASK": -0.036, "LAK": -0.024}, {"member": "6.25% of the Ga sites (2.7×10²¹ cm⁻³)", "note": "In HSE06, r²SCAN, TASK and LAK its effect on the Fermi level is uncertain.", "HSE06": -0.274, "r²SCAN": -0.085, "TASK": -0.127, "LAK": -0.102}], "agreement": {"margin": 0.01, "all methods": {"on_each_member's_sign": {"agree": 2, "disagree": 0, "too_close_to_tell": 2}, "on_each_pair's_order": {"agree": 5, "disagree": 0, "too_close_to_tell": 1}}, "TASK against r²SCAN": {"on_each_member's_sign": {"agree": 2, "disagree": 0, "too_close_to_tell": 2}, "on_each_pair's_order": {"agree": 5, "disagree": 0, "too_close_to_tell": 1}, "mean_difference": -0.02, "mean_absolute_difference_as_percent_of_the_mean_size": 74.1, "mean_absolute_difference_in_changes_between_members_as_percent_of_their_mean_size": 39.1}, "LAK against r²SCAN": {"on_each_member's_sign": {"agree": 2, "disagree": 0, "too_close_to_tell": 2}, "on_each_pair's_order": {"agree": 5, "disagree": 0, "too_close_to_tell": 1}, "mean_difference": -0.0075, "mean_absolute_difference_as_percent_of_the_mean_size": 27.8, "mean_absolute_difference_in_changes_between_members_as_percent_of_their_mean_size": 16.5}, "HSE06 against r²SCAN": {"on_each_member's_sign": {"agree": 2, "disagree": 0, "too_close_to_tell": 1}, "on_each_pair's_order": {"agree": 3, "disagree": 0}, "mean_difference": -0.128, "mean_absolute_difference_as_percent_of_the_mean_size": 358.9, "mean_absolute_difference_in_changes_between_members_as_percent_of_their_mean_size": 127.2}}}, {"quantity": "the change in the gap once the lattice is free, in eV", "methods_and_checks": ["Plane-wave PAW calculations in VASP 6.6.1 (our patched build) of ordered supercells with the undoped lattice, on r²SCAN's structures (with rVV10 in a layered host), with no spin–orbit coupling. Our own script unfolds their bands onto the host's. None of these functionals has the carriers' dynamical screening, which narrows a real doped crystal's gap, and only the hybrid has part of their exchange. The gap's narrowing by carriers missed our check: for Si in β-Ga₂O₃ and Zn in GaAs, HSE06 gave only about 12% of that inferred from measurements, and the meta-GGAs about 5%. For 11 isovalent dopants in tetrahedral hosts and In₂O₃, HSE06's change of gap, with the lattice free, always had the measured sign, and a median error of 0.02 eV, or 18% (15 to 34% in the meta-GGAs). It missed our check on the differences between one host's dopants. The array's shape matters. For 147 dopants in two shapes of cell, scaled to one concentration, r²SCAN's change of gap differed by a median of 0.012 eV (28% of it), and for one in ten by over 0.04 eV, or more than its own size. The edges are the host's own, at Γ and at Γ, and each is the mean of any states that the dopant splits, at one k-point of the cell. Its own states, a split-off one or another valley may lie further into the gap. To that is added the undoped host's change of gap, in r²SCAN, under the strain that would free the doped cell."], "members": [{"member": "1.39% of the Ga sites (6.1×10²⁰ cm⁻³)", "r²SCAN": -0.004, "TASK": -0.015, "LAK": -0.007}, {"member": "2.08% of the Ga sites (9.2×10²⁰ cm⁻³)", "HSE06": -0.094, "r²SCAN": -0.008, "TASK": -0.019, "LAK": -0.012}, {"member": "2.78% of the Ga sites (1.2×10²¹ cm⁻³)", "HSE06": -0.131, "r²SCAN": -0.021, "TASK": -0.04, "LAK": -0.028}, {"member": "6.25% of the Ga sites (2.7×10²¹ cm⁻³)", "note": "In HSE06, r²SCAN, TASK and LAK its effect on the Fermi level is uncertain.", "HSE06": -0.275, "r²SCAN": -0.086, "TASK": -0.129, "LAK": -0.104}], "agreement": {"margin": 0.01, "all methods": {"on_each_member's_sign": {"agree": 2, "disagree": 0, "too_close_to_tell": 2}, "on_each_pair's_order": {"agree": 5, "disagree": 0, "too_close_to_tell": 1}}, "TASK against r²SCAN": {"on_each_member's_sign": {"agree": 2, "disagree": 0, "too_close_to_tell": 2}, "on_each_pair's_order": {"agree": 5, "disagree": 0, "too_close_to_tell": 1}, "mean_difference": -0.021, "mean_absolute_difference_as_percent_of_the_mean_size": 70.6, "mean_absolute_difference_in_changes_between_members_as_percent_of_their_mean_size": 40.2}, "LAK against r²SCAN": {"on_each_member's_sign": {"agree": 2, "disagree": 0, "too_close_to_tell": 2}, "on_each_pair's_order": {"agree": 5, "disagree": 0, "too_close_to_tell": 1}, "mean_difference": -0.008, "mean_absolute_difference_as_percent_of_the_mean_size": 26.9, "mean_absolute_difference_in_changes_between_members_as_percent_of_their_mean_size": 18.5}, "HSE06 against r²SCAN": {"on_each_member's_sign": {"agree": 2, "disagree": 0, "too_close_to_tell": 1}, "on_each_pair's_order": {"agree": 3, "disagree": 0}, "mean_difference": -0.128, "mean_absolute_difference_as_percent_of_the_mean_size": 334.8, "mean_absolute_difference_in_changes_between_members_as_percent_of_their_mean_size": 132.1}}}, {"quantity": "the Fermi level's depth into the conduction band, in eV", "methods_and_checks": ["Plane-wave PAW calculations in VASP 6.6.1 (our patched build) of ordered supercells with the undoped lattice, on r²SCAN's structures (with rVV10 in a layered host), with no spin–orbit coupling. Our own script unfolds their bands onto the host's. The rise of the absorption edge, or of the Fermi level over the valence edge, missed our check: for 10 donors in oxides and GaN, HSE06's was always above the measured one, by a median of 0.24 eV, or 82%, and the meta-GGAs' by 0.23 to 0.29 eV. It had the right order in 39 of the 41 pairs of one lab's samples that differ by over 0.05 eV. Between two shapes of cell, for 120 donors and acceptors in r²SCAN, the dopant's effect on the Fermi level differed by a median of 0.006 eV (2% of its depth), and for one in ten by over 0.04 eV (9%). Its effect on the mass differed by under 4% of the mass for nine in ten."], "members": [{"member": "1.39% of the Ga sites (6.1×10²⁰ cm⁻³)", "r²SCAN": 0.962, "TASK": 0.939, "LAK": 0.924}, {"member": "2.08% of the Ga sites (9.2×10²⁰ cm⁻³)", "HSE06": 1.174, "r²SCAN": 1.162, "TASK": 1.147, "LAK": 1.124}, {"member": "2.78% of the Ga sites (1.2×10²¹ cm⁻³)", "HSE06": 1.35, "r²SCAN": 1.323, "TASK": 1.313, "LAK": 1.285}, {"member": "6.25% of the Ga sites (2.7×10²¹ cm⁻³)", "note": "In HSE06, r²SCAN, TASK and LAK its effect on the Fermi level is uncertain.", "HSE06": 1.918, "r²SCAN": 1.829, "TASK": 1.847, "LAK": 1.799}], "agreement": {"margin": 0.03, "all methods": {"on_each_member's_sign": {"agree": 4, "disagree": 0}, "on_each_pair's_order": {"agree": 6, "disagree": 0}}, "TASK against r²SCAN": {"on_each_member's_sign": {"agree": 4, "disagree": 0}, "on_each_pair's_order": {"agree": 6, "disagree": 0}, "mean_difference": -0.0075, "mean_absolute_difference_as_percent_of_the_mean_size": 1.3, "mean_absolute_difference_in_changes_between_members_as_percent_of_their_mean_size": 4.6}, "LAK against r²SCAN": {"on_each_member's_sign": {"agree": 4, "disagree": 0}, "on_each_pair's_order": {"agree": 6, "disagree": 0}, "mean_difference": -0.036, "mean_absolute_difference_as_percent_of_the_mean_size": 2.7, "mean_absolute_difference_in_changes_between_members_as_percent_of_their_mean_size": 0.9}, "HSE06 against r²SCAN": {"on_each_member's_sign": {"agree": 3, "disagree": 0}, "on_each_pair's_order": {"agree": 3, "disagree": 0}, "mean_difference": 0.0427, "mean_absolute_difference_as_percent_of_the_mean_size": 3.0, "mean_absolute_difference_in_changes_between_members_as_percent_of_their_mean_size": 11.5}}}, {"quantity": "the electrons' optical mass, in free electron masses", "methods_and_checks": ["Plane-wave PAW calculations in VASP 6.6.1 (our patched build) of ordered supercells with the undoped lattice, on r²SCAN's structures (with rVV10 in a layered host), with no spin–orbit coupling. Our own script unfolds their bands onto the host's. The masses missed our check against measured plasma energies: for 10 pairs of host and dopant, HSE06's median error was 32%, and the meta-GGAs' 19 to 34%. In HSE06, Mo in In₂O₃ got no mass, and counts as a miss. P in Ge was within 1%, Sn in In₂O₃ about 10% too light, C in GaAs 45% too heavy, and Nb in SrTiO₃ 65% too light. Two labs' masses for Al in ZnO themselves differ by a factor of 1.8. Between two shapes of cell, for 120 donors and acceptors in r²SCAN, the dopant's effect on the Fermi level differed by a median of 0.006 eV (2% of its depth), and for one in ten by over 0.04 eV (9%). Its effect on the mass differed by under 4% of the mass for nine in ten."], "members": [{"member": "1.39% of the Ga sites (6.1×10²⁰ cm⁻³)", "r²SCAN": 0.371, "TASK": 0.363, "LAK": 0.374}, {"member": "2.08% of the Ga sites (9.2×10²⁰ cm⁻³)", "HSE06": 0.402, "r²SCAN": 0.423, "TASK": 0.409, "LAK": 0.423}, {"member": "2.78% of the Ga sites (1.2×10²¹ cm⁻³)", "HSE06": 0.44, "r²SCAN": 0.467, "TASK": 0.449, "LAK": 0.464}, {"member": "6.25% of the Ga sites (2.7×10²¹ cm⁻³)", "note": "In HSE06, r²SCAN, TASK and LAK its effect on the Fermi level is uncertain.", "HSE06": 0.608, "r²SCAN": 0.656, "TASK": 0.62, "LAK": 0.645}], "agreement": {"margin": 0.05, "all methods": {"on_each_member's_sign": {"agree": 4, "disagree": 0}, "on_each_pair's_order": {"agree": 4, "disagree": 0, "too_close_to_tell": 2}}, "TASK against r²SCAN": {"on_each_member's_sign": {"agree": 4, "disagree": 0}, "on_each_pair's_order": {"agree": 4, "disagree": 0, "too_close_to_tell": 2}, "mean_difference": -0.019, "mean_absolute_difference_as_percent_of_the_mean_size": 4.0, "mean_absolute_difference_in_changes_between_members_as_percent_of_their_mean_size": 9.8}, "LAK against r²SCAN": {"on_each_member's_sign": {"agree": 4, "disagree": 0}, "on_each_pair's_order": {"agree": 4, "disagree": 0, "too_close_to_tell": 2}, "mean_difference": -0.00275, "mean_absolute_difference_as_percent_of_the_mean_size": 0.9, "mean_absolute_difference_in_changes_between_members_as_percent_of_their_mean_size": 5.0}, "HSE06 against r²SCAN": {"on_each_member's_sign": {"agree": 3, "disagree": 0}, "on_each_pair's_order": {"agree": 2, "disagree": 0, "too_close_to_tell": 1}, "mean_difference": -0.032, "mean_absolute_difference_as_percent_of_the_mean_size": 6.2, "mean_absolute_difference_in_changes_between_members_as_percent_of_their_mean_size": 11.6}}}, {"quantity": "the electrons' optical mass over that of the undoped host's rigid bands with as many, less one, in %", "methods_and_checks": ["Plane-wave PAW calculations in VASP 6.6.1 (our patched build) of ordered supercells with the undoped lattice, on r²SCAN's structures (with rVV10 in a layered host), with no spin–orbit coupling. Our own script unfolds their bands onto the host's. Between two shapes of cell, for 120 donors and acceptors in r²SCAN, the dopant's effect on the Fermi level differed by a median of 0.006 eV (2% of its depth), and for one in ten by over 0.04 eV (9%). Its effect on the mass differed by under 4% of the mass for nine in ten."], "members": [{"member": "1.39% of the Ga sites (6.1×10²⁰ cm⁻³)", "r²SCAN": 0.0, "TASK": 0.0, "LAK": 0.0}, {"member": "2.08% of the Ga sites (9.2×10²⁰ cm⁻³)", "HSE06": -1.0, "r²SCAN": 1.0, "TASK": 1.0, "LAK": 1.0}, {"member": "2.78% of the Ga sites (1.2×10²¹ cm⁻³)", "HSE06": -1.0, "r²SCAN": 1.0, "TASK": 1.0, "LAK": 1.0}, {"member": "6.25% of the Ga sites (2.7×10²¹ cm⁻³)", "note": "In HSE06, r²SCAN, TASK and LAK its effect on the Fermi level is uncertain.", "HSE06": -1.0, "r²SCAN": 3.0, "TASK": 3.0, "LAK": 3.0}], "agreement": {"margin": 8.0, "all methods": {"on_each_member's_sign": {"agree": 0, "disagree": 0, "too_close_to_tell": 4}, "on_each_pair's_order": {"agree": 0, "disagree": 0, "too_close_to_tell": 6}}, "TASK against r²SCAN": {"on_each_member's_sign": {"agree": 0, "disagree": 0, "too_close_to_tell": 4}, "on_each_pair's_order": {"agree": 0, "disagree": 0, "too_close_to_tell": 6}, "mean_difference": 0.0, "mean_absolute_difference_as_percent_of_the_mean_size": null, "mean_absolute_difference_in_changes_between_members_as_percent_of_their_mean_size": null}, "LAK against r²SCAN": {"on_each_member's_sign": {"agree": 0, "disagree": 0, "too_close_to_tell": 4}, "on_each_pair's_order": {"agree": 0, "disagree": 0, "too_close_to_tell": 6}, "mean_difference": 0.0, "mean_absolute_difference_as_percent_of_the_mean_size": null, "mean_absolute_difference_in_changes_between_members_as_percent_of_their_mean_size": null}, "HSE06 against r²SCAN": {"on_each_member's_sign": {"agree": 0, "disagree": 0, "too_close_to_tell": 3}, "on_each_pair's_order": {"agree": 0, "disagree": 0, "too_close_to_tell": 3}, "mean_difference": -2.67, "mean_absolute_difference_as_percent_of_the_mean_size": null, "mean_absolute_difference_in_changes_between_members_as_percent_of_their_mean_size": null}}}, {"quantity": "the rise of the vertical absorption edge with electrons, at the undoped lattice, in eV", "methods_and_checks": ["Plane-wave PAW calculations in VASP 6.6.1 (our patched build) of ordered supercells with the undoped lattice, on r²SCAN's structures (with rVV10 in a layered host), with no spin–orbit coupling. Our own script unfolds their bands onto the host's. None of these functionals has the carriers' dynamical screening, which narrows a real doped crystal's gap, and only the hybrid has part of their exchange. The rise of the absorption edge, or of the Fermi level over the valence edge, missed our check: for 10 donors in oxides and GaN, HSE06's was always above the measured one, by a median of 0.24 eV, or 82%, and the meta-GGAs' by 0.23 to 0.29 eV. It had the right order in 39 of the 41 pairs of one lab's samples that differ by over 0.05 eV."], "members": [{"member": "1.39% of the Ga sites (6.1×10²⁰ cm⁻³)", "r²SCAN": 1.079, "TASK": 1.048, "LAK": 1.037}, {"member": "2.08% of the Ga sites (9.2×10²⁰ cm⁻³)", "HSE06": 1.245, "r²SCAN": 1.312, "TASK": 1.288, "LAK": 1.268}, {"member": "2.78% of the Ga sites (1.2×10²¹ cm⁻³)", "HSE06": 1.419, "r²SCAN": 1.491, "TASK": 1.466, "LAK": 1.446}, {"member": "6.25% of the Ga sites (2.7×10²¹ cm⁻³)", "note": "In HSE06, r²SCAN, TASK and LAK its effect on the Fermi level is uncertain.", "HSE06": 1.98, "r²SCAN": 2.066, "TASK": 2.047, "LAK": 2.014}], "agreement": {"margin": 0.03, "all methods": {"on_each_member's_sign": {"agree": 4, "disagree": 0}, "on_each_pair's_order": {"agree": 6, "disagree": 0}}, "TASK against r²SCAN": {"on_each_member's_sign": {"agree": 4, "disagree": 0}, "on_each_pair's_order": {"agree": 6, "disagree": 0}, "mean_difference": -0.0247, "mean_absolute_difference_as_percent_of_the_mean_size": 1.7, "mean_absolute_difference_in_changes_between_members_as_percent_of_their_mean_size": 1.2}, "LAK against r²SCAN": {"on_each_member's_sign": {"agree": 4, "disagree": 0}, "on_each_pair's_order": {"agree": 6, "disagree": 0}, "mean_difference": -0.0458, "mean_absolute_difference_as_percent_of_the_mean_size": 3.1, "mean_absolute_difference_in_changes_between_members_as_percent_of_their_mean_size": 1.0}, "HSE06 against r²SCAN": {"on_each_member's_sign": {"agree": 3, "disagree": 0}, "on_each_pair's_order": {"agree": 3, "disagree": 0}, "mean_difference": -0.075, "mean_absolute_difference_as_percent_of_the_mean_size": 4.6, "mean_absolute_difference_in_changes_between_members_as_percent_of_their_mean_size": 2.5}}}, {"quantity": "the lattice's mean linear strain over the dopants' density, in Å³", "methods_and_checks": ["r²SCAN in VASP 6.6.1 (our patched build): the stress of an ordered supercell, relaxed at the undoped lattice, over the host's stiffness. Against measured lattices, for 17 dopants in Si, Ge, diamond, GaAs, GaSb and two oxides, the median error in the strain over the dopants' density was 0.25 Å³, or 9%, with every sign right, which passed our check. In those oxides, Nb's in SrTiO₃ was 1% too large, and Sn's in In₂O₃ 37% too small. It has no layered host."], "members": [{"member": "1.39% of the Ga sites (6.1×10²⁰ cm⁻³)", "r²SCAN": 0.02}, {"member": "2.08% of the Ga sites (9.2×10²⁰ cm⁻³)", "r²SCAN": 0.0}, {"member": "2.78% of the Ga sites (1.2×10²¹ cm⁻³)", "r²SCAN": -0.02}, {"member": "6.25% of the Ga sites (2.7×10²¹ cm⁻³)", "note": "In HSE06, r²SCAN, TASK and LAK its effect on the Fermi level is uncertain.", "r²SCAN": -0.1}]}]}